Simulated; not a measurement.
{"formula": "Cu2MnO5", "space_group": "P-1", "property": "electronic permittivity and Born charges", "method": {"name": "HSE06 perturbation theory, with the ions held, on the structure from r²SCAN+U (U = 1.7 eV on Mn), in its magnetic order", "program": "dft", "known_error": "In our tests of HSE06 on 15 magnetic insulators, beside four in which it gave no value or didn't finish, the electronic permittivity was typically 6% from the measured one, and no crystal's mean error was much over 10%, except in two compounds of Eu, whose values were 20 and 51% too high."}, "notes": ["The indices and the reflectance, at normal incidence, hold well below the gap and above the vibrations, and the polarisability is by Clausius and Mossotti's relation. A single permittivity is a mean over directions, and the single index and the reflectance follow from the mean electronic permittivity. The principal indices are listed lowest first, and the birefringence is their spread.", "Tensors have x along a and y in the plane of a and b, and a Born tensor is that of the atom at its site's listed position, with a row for each direction of the field. An element's sites are numbered in the structure's order.", "The structure's stability wasn't tested in HSE06.", "The remaining notes are on the crystal's structure and ground state.", "r²SCAN binds monovalent Cu in oxides too weakly against divalent Cu and the metal, by about 0.1 eV for each Cu atom in our test against measurement. So it makes Cu₂O unstable against CuO and Cu, though the real one is stable.", "r²SCAN+U can choose the wrong magnetic order, or give one to a crystal that really has none."], "caution": "Some of these results are doubtful; see the notes after them.", "structure": {"cell": {"a": 5.464, "b": 5.787, "c": 7.298, "alpha": 106.73, "beta": 98.7, "gamma": 111.32}, "sites": [["Cu", "1a", 0, 0, 0], ["Cu", "1e", 0.5, 0.5, 0], ["Cu", "2i", 0.054, 0.6689, 0.2152], ["Mn", "2i", 0.3801, 0.8069, 0.7009], ["O", "2i", 0.159, 0.3813, 0.0438], ["O", "2i", 0.2522, 0.6929, 0.4582], ["O", "2i", 0.2618, 0.0072, 0.8295], ["O", "2i", 0.2705, 0.0238, 0.2282], ["O", "2i", 0.3156, 0.5371, 0.7785]], "relaxed_in": "r²SCAN+U (U = 1.7 eV on Mn)", "starting_structure": "a calculated one from the Open Quantum Materials Database"}, "values": {"electronic_permittivity": 8.84, "refractive_index": 2.97, "principal_refractive_indices": [2.551, 2.829, 3.464], "birefringence": 0.914, "reflectance_below_the_gap": 0.247, "electronic_polarisability_Å3_per_formula_unit": 17.0, "electronic_permittivity_tensor": [[11.8, 0.64, -0.5], [0.64, 7.09, -0.78], [-0.5, -0.78, 7.59]], "born_charges_e": [{"site": "Cu1", "mean": 3.51, "tensor": [[5.24, 0.34, 1.08], [0.05, 3.02, 0.39], [-0.38, -0.36, 2.28]]}, {"site": "Cu2", "mean": 2.29, "tensor": [[2.94, 0.32, 1.02], [0.66, 2.46, -0.96], [0.85, -0.4, 1.46]]}, {"site": "Cu3", "mean": 2.48, "tensor": [[2.41, 0.49, 0.52], [0.1, 2.45, -0.12], [0.67, -0.24, 2.58]]}, {"site": "Mn", "mean": 4.66, "tensor": [[4.84, -0.1, -1.33], [0.51, 3.82, 0.28], [-0.36, 0.44, 5.31]]}, {"site": "O1", "mean": -1.8, "tensor": [[-1.99, -1.05, -0.57], [-0.64, -2.33, -0.12], [-0.09, -0.18, -1.07]]}, {"site": "O2", "mean": -2.03, "tensor": [[-0.49, -0.12, 0.42], [0.01, -0.63, 0.4], [-0.78, 0.22, -4.99]]}, {"site": "O3", "mean": -1.98, "tensor": [[-3.3, 0.95, 2.09], [0.45, -1.17, -0.69], [1.35, -0.66, -1.46]]}, {"site": "O4", "mean": -2.31, "tensor": [[-4.0, -1.1, -1.65], [-1.09, -1.93, -0.37], [-0.44, 0.27, -0.99]]}, {"site": "O5", "mean": -1.93, "tensor": [[-1.57, 0.59, -0.52], [0.3, -2.96, 0.9], [-0.59, 0.53, -1.25]]}]}, "ground_state": {"method": "r²SCAN+U", "program": "dft", "energy_above_hull_meV_per_atom": 171, "magnetic_order": "antiferromagnetic"}, "notes_on_the_results": {"notes": ["Where the gap without exact exchange is narrow or closed, as it is here, HSE06's electronic permittivity can be far off.", "The remaining notes are on the crystal's structure and ground state.", "The crystal's relaxation began in space group C2/m with 16 atoms in the primitive cell, and didn't keep that symmetry.", "The crystal has moments on Cu, which has no U, and in our tests on such compounds the gap in r²SCAN+U was typically a third of HSE06's."]}, "run_times": {"this_property": ["HSE06 single point (32 atoms, 24 k-points, spin-polarised): 34 min on 16 vCPUs (AMD EPYC).", "HSE06 DFPT permittivity and Born charges with their ground state (32 atoms, 24 k-points, further k-points of its own for the field's response, spin-polarised): 47 min on 32 vCPUs (Intel Xeon).", "Together these used 34 vCPU-hours."]}}